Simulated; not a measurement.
{"formula": "CuHgSeBr", "space_group": "Pmma", "property": "point defect", "of": {"defect": "interstitial Br"}, "method": {"name": "HSE06 supercell at one k-point, with the atoms held where r²SCAN+rVV10 left them after a search in PBEsol, and corrected for its size", "program": "VASP 6.6.1, with our DFT code for the band gap and the permittivities, and pydefect 0.10.1 for the correction"}, "notes": ["Charges from +1 to −1 were calculated, in a supercell of 48 atoms whose images lie 9.6 Å apart. There, at one mean-value k-point, away from Γ, VASP relaxed nine defect structures with PBEsol, and then, with r²SCAN+rVV10, the best at each charge that the defect held. A relaxation stops, often at its first step in the second functional, once it is predicted to gain under 4 meV more in the first or 8 meV in the second, and that gain is counted. One that runs out of steps may have up to 50 meV left. The size correction (after Kumagai and Oba) uses a static permittivity of 9.1 to 13.5 by axis.", "VASP then ran HSE06 on four of the defect's structures and on the perfect cell, with the atoms held. Those are the states that were stable in r²SCAN or might become so, and the hybrid hasn't tested any other charge. The valence-band top is the perfect cell's highest level, moved by r²SCAN's step from its k-point to the true top, and the gap of 1.8 eV is HSE06's by our DFT code. These values leave out spin–orbit coupling, which hardly changes the ground state's gap.", "Each charge's spin was chosen at a k-point that splits degenerate levels, and in PBEsol unless another came close there, so a higher one may be the true one. Only its likeliest places were calculated, so a lower one may have been missed. Only the nearest neighbours are listed, so longer bonds may be left out.", "The remaining notes are on the crystal's structure and ground state.", "r²SCAN binds monovalent Cu in halides too weakly against divalent Cu and the metal, by 0.3 to 0.5 eV for each Cu atom in our tests against measurement. So it makes the real CuCl, CuBr and CuI unstable, and halides with less Cu too stable.", "r²SCAN+rVV10 puts Cu's and Ag's filled d levels too high, so such a compound's gap is typically 0.6 to 1.1 eV too narrow, and can close."], "structure": {"cell": {"a": 9.883, "b": 4.264, "c": 9.631}, "sites": [["Cu", "4i", 0.1109, 0, 0.279], ["Hg", "2b", 0, 0.5, 0], ["Hg", "2f", 0.25, 0.5, 0.7152], ["Se", "4j", -0.004, 0.5, 0.7399], ["Br", "2e", 0.25, 0, 0.0486], ["Br", "2e", 0.25, 0, 0.4878]], "relaxed_in": "r²SCAN+rVV10", "starting_structure": "a measured one from the Crystallography Open Database"}, "values": {"host_band_gap_eV": 1.82, "stable_charges": [1, 0, -1], "transition_levels": [{"charges": "+1/0", "above_valence_band_eV": 0.38, "below_conduction_band_eV": 1.43}, {"charges": "0/-1", "above_valence_band_eV": 1.33, "below_conduction_band_eV": 0.49}]}, "ground_state": {"method": "r²SCAN+rVV10", "program": "our DFT code", "energy_above_hull_meV_per_atom": 23, "magnetic_order": "none"}, "notes_on_the_results": {"notes": ["As the Fermi level rises through the gap, the defect's charge goes from +1 to 0, then −1. (+1/0) lies 0.38 eV above the valence-band top and 1.43 eV below the conduction-band bottom. (0/−1) lies 1.33 eV above the valence-band top and 0.49 eV below the conduction-band bottom.", "Counting from the valence-band top, the study from r²SCAN+rVV10's energies, in the same gap, has (+1/0) at 0.81 eV; (0/−1) at 1.57 eV.", "At a charge of −1, it has 2 Cu at 2.45 to 2.51 Å, and 2 Br atoms have moved 0.7 to 0.8 Å away from it. At a charge of 0, with one unpaired electron and 39% of the atoms' spin on one Cu, it has 1 Cu at 2.42 Å, and one Br atom has moved 0.9 Å away from it. At a charge of +1, it has 1 Cu at 2.40 Å and 1 Br at 2.81 Å, and one Br atom has moved 0.8 Å away from it."], "on_the_method": {"known_error": "This sort of defect wasn't checked systematically, but donors' levels deeper than 0.1 eV were 0.3 eV from measured ones on average, and anion vacancies' 0.5 eV."}}, "run_times": {"this_property": ["Our DFT code, r²SCAN single point, 2 runs (16 atoms): 16 s (24 k-points) and 31 s (108 k-points) on 4 vCPUs (AMD EPYC).", "Our DFT code, r²SCAN single point with band energies (16 atoms, 72 k-points, bands at 81 k-points): 34 s on 16 vCPUs (AMD EPYC).", "Our DFT code, r²SCAN single point with band energies (16 atoms, 72 k-points, bands at 4 k-points): 26 s on 4 vCPUs (AMD EPYC).", "Our DFT code, HSE06 single point with band energies (16 atoms, 63 k-points, bands at 2 k-points): 2.1 min on 32 vCPUs (AMD EPYC).", "Our DFT code, r²SCAN single point with band energies (16 atoms, 63 k-points, bands at 4 k-points): 15 s on 4 vCPUs (AMD EPYC).", "Our DFT code, r²SCAN DFPT Γ-point phonons, permittivity and Born charges with their ground state (16 atoms, 72 k-points, further k-points of its own for the field's response): 3.1 min on 16 vCPUs (AMD EPYC).", "pydefect, finite-size charge corrections, 17 runs: 2 to 3 s each on 4 vCPUs (AMD EPYC), summing to 39 s.", "Its runs, timed or not, include those on the perfect crystal, and the semilocal search for the defect's structures."]}}